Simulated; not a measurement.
{"formula": "AlTi3N4", "space_group": "Pm-3m", "property": "relaxed structure and formation energy", "method": {"name": "r²SCAN", "program": "dft", "known_error": "On compounds other than oxides and halides in our tests, it missed measured formation enthalpies by 0.06 eV per atom and volumes by 1.6% on average. Its competing phases and elements may have used one too. Put on one zero, their energies agreed within 0.13 meV per atom in nine of ten, but about one magnetic run in fifty ended in another state."}, "notes": ["A learned potential took the relaxation's first steps, and DFT finished it. No distortion of lower symmetry was looked for, except any that an order of spins or orbitals brings, so the crystal may be unstable against one.", "The hull is built from a list of measured and predicted phases of these elements, in the same method. Most of those were relaxed by a learned potential and then loosely by DFT, which in a few left the potential's cell as it was.", "In our tests the cohesive energies of 22 transition metals missed by 0.4 eV per atom on average, and a compound carries its elements' errors in proportion.", "The states at the Fermi level are averaged over about 0.1 eV.", "A label such as N1 counts that element's sites, in the structure's order.", "The formation energy is relative to fcc Al, ω-Ti (lower in r²SCAN than its usual form) and N₂ molecules.", "Our list of phases has no other structure of this formula, so none was compared."], "values": {"formation_energy_eV_per_atom": -1.696, "energy_above_hull_meV_per_atom": 169, "cohesive_energy_eV_per_atom": 6.3, "band_gap_eV": 0.0, "states_at_fermi_level_per_eV_per_atom": 0.37, "unenhanced_sommerfeld_coefficient_mJ_per_K2_per_mol_of_atoms": 0.87, "density_g_per_cm3": 5.07, "volume_Å3_per_atom": 9.27, "magnetic_order": "none", "dimensions_of_bonding": 3, "is_polar": false, "nearest_neighbours_Å": {"Al–N": 2.1, "Ti–N": 2.1}, "neighbours": {"Al": "6 N at 2.10 Å and 12 Ti at 2.97 Å [AlN₆ octahedron]", "Ti": "6 N at 2.10 Å, 4 Al at 2.97 Å and 8 Ti at 2.97 Å [TiN₆ octahedron]", "N1": "6 Ti at 2.10 Å", "N2": "2 Al at 2.10 Å and 4 Ti at 2.10 Å"}, "lowest_mixture_of_other_formulas": [{"formula": "TiN", "space_group": "Fm-3m", "share_of_atoms": 0.75, "formation_energy_eV_per_atom": -1.943, "structure_is_from": "the Materials Project"}, {"formula": "AlN", "space_group": "P6_3mc", "share_of_atoms": 0.25, "formation_energy_eV_per_atom": -1.631, "structure_is_from": "the Materials Project"}], "energy_above_that_mixture_meV_per_atom": 169}, "structure": {"cell": {"a": 4.201}, "sites": [["Al", "1a", 0, 0, 0], ["Ti", "3c", 0, 0.5, 0.5], ["N", "1b", 0.5, 0.5, 0.5], ["N", "3d", 0.5, 0, 0]], "relaxed_in": "r²SCAN", "before_relaxation": {"source": "an ordered model of a disordered alloy, made by putting other elements into a structure from the Materials Project or the Crystallography Open Database and relaxing it with the learned potential PET-OMat", "space_group": "Pm-3m", "cell": {"a": 4.223}, "sites": [["Al", "1a", 0, 0, 0], ["Ti", "3c", 0, 0.5, 0.5], ["N", "1b", 0.5, 0.5, 0.5], ["N", "3d", 0.5, 0, 0]]}}, "notes_on_the_results": {"notes": ["No lower state came from starting with parallel spins."]}, "run_times": {"relaxation_and_ground_state": ["The learned potential PET-MAD, first guess at the structure, which DFT may not use (8 atoms): 10 s on 4 vCPUs (Intel Xeon).", "r²SCAN single point, 5 runs (8 atoms): from 5 s (500 k-points, light settings) to 6 s (500 k-points, spin-polarised, light settings) on 4 vCPUs (AMD EPYC), summing to 29 s.", "r²SCAN relaxation (8 atoms, 500 k-points, 4 steps): 7 s on 4 vCPUs (AMD EPYC).", "r²SCAN single point with band energies (8 atoms, 686 k-points, bands at 118 k-points): 9 s on 4 vCPUs (AMD EPYC).", "Together these used 3.7 vCPU-minutes."]}}